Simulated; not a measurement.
{"fragment": "CH3NCH2", "formula": "C2H5N", "face": "Mo(321)", "about": "Part of a network of reactions for the thermal atomic layer deposition of Mo on itself. The slab was cut from the crystal at rev-vdW-DF2's lattice (a = 3.149 Å), and is 8.2 Å thick, with its lowest 45% of atoms held. It has narrow (110) terraces, between close-packed steps. In rev-vdW-DF2's tests of this slab with Cl, CO and an adatom, a finer k-mesh than the energies' moved an energy of adsorption by up to 0.02 eV (0.9%), a wider cell (where the site was the same) by 0.010 eV (0.5%), and more held layers by 0.007 eV (0.4%), where the percentages are of those energies' mean size.", "method": "Plane-wave PAW DFT. rev-vdW-DF2 made the structures and vibrations, from starts that learned potentials proposed, and r²SCAN+rVV10, optB88-vdW and RPBE are single points on those structures. optB88-vdW is close kin to rev-vdW-DF2, so their agreement shows little, and RPBE has no dispersion, so it binds large fragments too weakly. A star marks what is adsorbed. Each fragment is alone in its cell on a clean face, where a film that grows is crowded and rough. Energies are electronic, with no zero-point energy unless they say so. The slab is Mo66, with its lowest 30 atoms held, in a cell of 1.11 nm² by 25 Å, with a dipole correction. Its k-mesh is 2×2 shifted for structures and 3×3 for energies, which are extrapolated from a Gaussian smearing of 0.2 eV. Each energy had a search for lower electronic states. rev-vdW-DF2's also tested for a magnet, and the other methods have spin only where it found one. Free molecules and solids were relaxed in rev-vdW-DF2 too, in cells and meshes of their own, and each method has one cutoff for them and the slab. Atoms count as bonded within 1.22 times the sum of their covalent radii plus 0.1 Å, and hollows of different stacking aren't told apart. Wavenumbers are with the slab held still, so by the reduced mass the stretch of a bond to one of its atoms is too low, by up to about half where that atom is much the lighter.", "search": "The learned potential PET-MAD relaxed 112 starts, which were made by docking it at random sites. It then tried 64 changes to the lowest. Another learned potential relaxed 144 more starts. DFT relaxed 5 of the proposed structures.", "known_errors": ["Against 9 binding energies of H, O and small molecules on Ru, Rh and Ir, derived from measurements, the mean absolute error was 0.33 eV (29% of the mean size) in rev-vdW-DF2, 0.49 (43%) in r²SCAN+rVV10, 0.33 (29%) in optB88-vdW and 0.29 (25%) in RPBE. In rev-vdW-DF2, all of them were too strong. RPBE's error is mostly that of NH₃ and two alkanes, which it binds too weakly or not at all. In rev-vdW-DF2, 7 differences between them of over 0.2 eV (0.61 on average) were 25% off, and 100% had the right sign. So rev-vdW-DF2 missed our pass mark (0.2 eV and 25%, with differences under 50% off and 85% right in sign). Trends between faces are barely tested. No measured case had a halogen, a precursor or a large ligand, or was on Mo or a compound.", "A random 75 early fragments were searched again, about three times as hard and from another seed. In rev-vdW-DF2 that found a state over 0.1 eV lower (3% of a mean formation energy) in 6 of them, by at most 0.8 eV. The larger ones among them had had about 50 to 65 starts on PET-MAD, where later ones have 112."], "adsorption_energy_eV": {"reaction": "CH3NCH2(g) → CH3NCH2*", "rev-vdW-DF2": -2.66, "r²SCAN+rVV10": -2.94, "optB88-vdW": -2.58, "RPBE": -1.71, "range": "1.23 eV, 50% of their mean size (0.36 eV without RPBE)", "signs": "agree"}, "formation_energy_eV": {"reaction": "2 CH4(g) + NH3(g) → CH3NCH2* + 3 H2(g)", "rev-vdW-DF2": 0.45, "r²SCAN+rVV10": 0.55, "optB88-vdW": 0.47, "RPBE": 1.61, "range": "1.16 eV, 151% of their mean size (0.10 eV without RPBE)", "signs": "agree"}, "desorption": {"about": "Whole, by detailed balance with an ideal gas, assuming that every collision sticks with no barrier, on 15 sites a nm². It may react sooner. The adsorbate's atoms vibrate harmonically on a rigid slab, with imaginary modes and those under 50 cm⁻¹ raised to that, which understates the entropy of what is loosely bound.", "°C": [200, 300, 400], "rev-vdW-DF2_zero_point_change_on_adsorbing_eV": -0.0, "free_energy_of_adsorption_at_10_Pa_eV": {"rev-vdW-DF2": [-1.36, -1.09, -0.82], "r²SCAN+rVV10": [-1.65, -1.38, -1.11], "optB88-vdW": [-1.28, -1.01, -0.75], "RPBE": [-0.41, -0.14, 0.12]}, "log10_rate_constant_per_s": {"rev-vdW-DF2": [-10.4, -5.5, -2.2], "r²SCAN+rVV10": [-13.4, -8.1, -4.3], "optB88-vdW": [-9.6, -4.8, -1.6], "RPBE": [-0.3, 2.8, 4.9], "range": [13.1, 10.9, 9.2], "range_without_RPBE": [3.8, 3.3, 2.7]}}, "in_rev-vdW-DF2": {"bonded": "C to 3 Mo; H to 1 Mo; N to 2 Mo", "bonds_to_the_slab_Å": {"C1–Mo(s)": [2.32, 2.48, 2.58], "H3–Mo(s)": [2.11], "N4–Mo(s)": [2.12, 2.19]}, "own_bonds_Å": {"C1–H2": 1.11, "C1–H3": 1.15, "C1–N4": 1.46, "N4–C5": 1.47, "C5–H6": 1.1, "C5–H7": 1.1, "C5–H8": 1.1}, "bader_charge_e": -0.86, "bader_charges_e": {"C1": -0.11, "H2": 0.04, "H3": -0.02, "N4": -1.13, "C5": 0.32, "H6": 0.01, "H7": 0.02, "H8": 0.01}, "work_function_eV": {"clean": 4.45, "with_it": 3.99}, "d_band_centre_of_the_bonded_atoms_when_clean_eV": -0.18, "largest_move_of_a_slab_atom_Å": 0.1, "wavenumbers_cm-1": "103 124 193 228 248 356 384 506 533 837 1016 1057 1093 1107 1168 1371 1394 1431 1438 2444 2900 2906 2955 3003", "poses_and_their_eV_above_it_on_the_structures_mesh": [["C to 3 Mo; H to 1 Mo; N to 2 Mo", 0.0], ["C to 2 Mo; N to 2 Mo", 0.03], ["C to 3 Mo; H to 1 Mo; N to 2 Mo", 0.2], ["C to 3 Mo; H to 1 Mo; N to 2 Mo", 0.24]], "structure_Å": "C1 0.00 0.00 1.27; H2 0.29 -0.80 1.97; H3 -1.15 0.03 1.33; N4 0.58 1.30 1.56; C5 0.85 1.61 2.97; H6 1.48 0.82 3.43; H7 1.40 2.56 3.04; H8 -0.09 1.69 3.54; Mo(s) -1.09 0.38 -0.75; Mo(s) 0.92 -1.44 -0.66; Mo(s) 1.95 0.86 0.01; Mo(s) -0.08 2.79 0.09"}, "run_times": ["a search for a fragment's poses with the learned potential PET-MAD (74 atoms): 252 s on 16 vCPUs (AMD EPYC).", "relaxations with a learned potential, and not DFT (74 atoms): 21 s on one shared H100.", "rev-vdW-DF2 relaxation of a slab, 6 runs (66 to 74 atoms): 29 to 444 s each on 16 vCPUs (AMD EPYC, Intel Xeon).", "rev-vdW-DF2 single point on a slab, with a search for lower electronic states, 4 runs (66 to 74 atoms): 16 to 1,012 s each on 16 vCPUs (AMD EPYC, Intel Xeon).", "r²SCAN+rVV10 single point on a slab, with a search for lower electronic states, 2 runs (66 to 74 atoms): 117 to 274 s each on 16 vCPUs (AMD EPYC, Intel Xeon).", "optB88-vdW single point on a slab, with a search for lower electronic states, 2 runs (66 to 74 atoms): 36 to 42 s each on 16 vCPUs (AMD EPYC).", "RPBE single point on a slab, with a search for lower electronic states, 2 runs (66 to 74 atoms): 34 to 39 s each on 16 vCPUs (AMD EPYC).", "rev-vdW-DF2 force constants of an adsorbate by finite differences in the DFT code, 2 runs (74 atoms): 537 to 1,560 s each on 16 vCPUs (Intel Xeon)."]}